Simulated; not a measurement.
{"formula": "C17H12ClNO", "space_group": "P-1", "property": "band gap", "method": {"name": "HSE06, without phonons or spin–orbit coupling, but for the values that name the coupling", "program": "dft", "known_error": ""}, "notes": ["HSE06's band edges were sought on its k-mesh, at points where the ground state's bands lie at or near their edges, and where its own levels pointed to a narrower gap. So a place that symmetry doesn't fix is usually taken from those bands, and is only rough.", "Coordinates of k are in the reciprocal axes of the conventional cell."], "values": {"band_gap_eV": 3.32, "gap_type": "indirect", "valence_top_at": "zone-boundary point k = (0.5, 0.5, 0)", "conduction_bottom_at": "near k = (−0.29, 0.12, 0.15)", "least_direct_gap_eV": 3.36, "least_direct_gap_at": "near k = (−0.28, 0.2, 0.08)", "band_gap_with_spin_orbit_eV": 3.32}, "structure": {"cell": {"a": 7.114, "b": 8.694, "c": 10.382, "alpha": 93.39, "beta": 95.69, "gamma": 88.73}, "sites": [["C", "2i", 0.0132, 0.2532, 0.0617], ["C", "2i", 0.0336, 0.7374, 0.0731], ["C", "2i", 0.0688, 0.3277, 0.3431], ["C", "2i", 0.0811, 0.3443, 0.857], ["C", "2i", 0.108, 0.3267, 0.4767], ["C", "2i", 0.1697, 0.3269, 0.1221], ["C", "2i", 0.2056, 0.8122, 0.1356], ["C", "2i", 0.2147, 0.8747, 0.2635], ["C", "2i", 0.2163, 0.3287, 0.2632], ["C", "2i", 0.2462, 0.418, 0.9174], ["C", "2i", 0.294, 0.3278, 0.5328], ["C", "2i", 0.3641, 0.822, 0.0673], ["C", "2i", 0.3769, 0.9451, 0.3217], ["C", "2i", 0.4029, 0.3309, 0.3199], ["C", "2i", 0.4405, 0.3294, 0.4536], ["C", "2i", 0.4673, 0.0485, 0.7486], ["C", "2i", 0.4721, 0.109, 0.8754], ["H", "2i", -0.0084, 0.3291, 0.5368], ["H", "2i", 0.0468, 0.3596, 0.7547], ["H", "2i", 0.0765, 0.6667, 0.6995], ["H", "2i", 0.0714, 0.8132, 0.8817], ["H", "2i", 0.0917, 0.8724, 0.3171], ["H", "2i", 0.3253, 0.3313, 0.6373], ["H", "2i", 0.3492, 0.1024, 0.9283], ["H", "2i", 0.3617, 0.7711, 0.9692], ["H", "2i", 0.3806, 0.9963, 0.4194], ["H", "2i", 0.4058, 0.4544, 0.0914], ["H", "2i", 0.4143, 0.6694, 0.5034], ["H", "2i", 0.4809, 0.6671, 0.7398], ["O", "2i", 0.3556, 0.4939, 0.8595], ["N", "2i", 0.2825, 0.4033, 0.0497], ["Cl", "2i", 0.2603, 0.9637, 0.6773]], "relaxed_in": "r²SCAN+rVV10", "starting_structure": "a measured one from the Crystallography Open Database"}, "ground_state": {"method": "r²SCAN+rVV10", "program": "dft", "energy_above_hull_meV_per_atom": 215, "band_gap_eV": 2.65, "magnetic_order": "none"}, "notes_on_the_results": {"notes": ["Spin–orbit coupling doesn't change the gap in r²SCAN on this structure, and so is taken not to change HSE06's.", "The remaining notes are on the crystal's structure and ground state.", "Its volume ends 7% smaller than in the measured structure from which it began. The calculation leaves out thermal and zero-point expansion."]}, "run_times": {"this_property": ["HSE06 single point with band energies (64 atoms, 18 k-points, bands at 8 k-points): 53 s on 32 vCPUs (Intel Xeon).", "r²SCAN single point, 2 runs (64 atoms): 11 s (18 k-points) and 13 s (72 k-points) on 16 vCPUs.", "r²SCAN single point with band energies, 3 runs (64 atoms, 18 k-points): from 15 s (bands at 15 k-points) to 38 s (bands at 96 k-points) on 16 vCPUs (Intel Xeon), summing to 73 s.", "r²SCAN+SOC single point with band energies (64 atoms, 18 k-points, with a search for the band edges over many further k-points): 26 s on 16 vCPUs (Intel Xeon).", "Together these used 61 vCPU-minutes.", "Of these, the runs added for a study of the band edges with spin–orbit coupling (methods run: r²SCAN, r²SCAN+SOC) used 33 vCPU-minutes.", "A calculation may also rest on runs that weren't added for it."]}}